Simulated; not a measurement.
{"formula": "Tl2ZnSnBr6", "space_group": "R-3", "property": "Mössbauer parameters", "of": {"nucleus": "119Sn"}, "method": {"name": "r²SCAN+rVV10", "program": "dft", "known_error": "In our tests its isomer shifts missed 27 measured ones by 0.12 mm/s on average, and its splittings were typically a quarter off, and too large for tin(II)."}, "notes": ["The parameters are for atoms at rest. Velocities are for the γ ray of 23.87 keV. The splitting has the sign of eQVzz, for the excited level's tabulated quadrupole moment Q of −132 mb (Stone, IAEA, INDC(NDS)-0833, 2021).", "The isomer shift is against CaSnO₃ or SnO₂, from the density at the nucleus by a straight line that is fitted to the measured shifts of 27 sites. How well it ranks similar crystals hasn't been tested.", "Spin–orbit coupling is left out, which can move the gradients at and beside Tl and Sn. In our tests it moved some heavy elements' by next to nothing, and Bi's in Bi₂Se₃ by over half.", "The remaining notes are on the crystal's structure and ground state.", "Without spin–orbit coupling, the gap in r²SCAN+rVV10 of a halide of Tl or Pb is typically about 10% too narrow."], "structure": {"cell": {"a": 7.769, "c": 17.975}, "sites": [["Tl", "6c", 0, 0, 0.236], ["Zn", "3a", 0, 0, 0], ["Sn", "3b", 0, 0, 0.5], ["Br", "18f", 0.0272, 0.4371, 0.7489]], "relaxed_in": "r²SCAN+rVV10", "starting_structure": "a calculated one from the Alexandria database"}, "values": {"sites": {"Sn": {"isomer_shift_mm_per_s": 4.15, "quadrupole_splitting_mm_per_s": -0.19, "Vzz_1e21_V_per_m2": 2.27, "asymmetry": 0, "Vzz_axis": "along c"}}}, "ground_state": {"method": "r²SCAN+rVV10", "program": "dft", "energy_above_hull_meV_per_atom": 70, "magnetic_order": "none"}, "notes_on_the_results": {"notes": ["By Löwdin's projections, Sn's valence shell holds 1.94 s and 1.44 p electrons, of which the p orbital along the axis of Vzz holds 0.47 electrons, and the two across it 0.49 each on average. These counts move charge from anions to cations, so they compare only between sites with like neighbours, and to about 0.03 electron. In our tests an imbalance of under 0.2 electron followed the gradient poorly. In a few test crystals an s electron was worth about +3.6 mm/s of shift, and a p electron −0.4.", "The remaining notes are on the crystal's structure and ground state.", "The crystal's relaxation began in space group R3 with 10 atoms in the primitive cell, and ended within 0.03 Å of the higher symmetry of space group R-3."]}, "run_times": {"this_property": ["r²SCAN+rVV10 single point with electric field gradients (10 atoms, 5×5×5 k-mesh): 39 s on 4 vCPUs (Intel Xeon).", "r²SCAN+rVV10 single point (10 atoms, 5×5×5 k-mesh): 46 s on 4 vCPUs (Intel Xeon).", "Together these used 5.7 vCPU-minutes."]}}